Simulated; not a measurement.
{"formula": "Y5Sn2Si2", "space_group": "Cmce", "property": "electric field gradients and quadrupole couplings", "method": {"name": "r²SCAN", "program": "dft", "known_error": "In our tests on 74 crystals, 83 quadrupole couplings of various elements lay typically 10% from the measured ones, and within 25% four times in five, though small ones can be far off."}, "notes": ["The gradients are for atoms at rest. Vzz is the tensor's principal value of largest size. A site's number counts its element's sites in the structure's order.", "Spin–orbit coupling is left out, which can move the gradients at and beside Sn. In our tests it moved some heavy elements' by next to nothing, and Bi's in Bi₂Se₃ by over half."], "caution": "Some of these results are doubtful; see the notes after them.", "structure": {"cell": {"a": 15.234, "b": 7.865, "c": 7.833}, "sites": [["Y", "4a", 0, 0, 0], ["Y", "16g", 0.1289, 0.1723, 0.3286], ["Sn", "8d", 0.2096, 0, 0], ["Si", "8f", 0, 0.1244, 0.6245]], "relaxed_in": "r²SCAN", "starting_structure": "a calculated one from the Alexandria database"}, "values": {"sites": {"Y1": {"Vzz_1e21_V_per_m2": 1.04, "asymmetry": 0.61}, "Y2": {"Vzz_1e21_V_per_m2": 3.78, "asymmetry": 0.5}, "Sn": {"Vzz_1e21_V_per_m2": 13.4, "asymmetry": 0.3}, "Si": {"Vzz_1e21_V_per_m2": 3.37, "asymmetry": 0.21, "Vzz_axis": "towards a neighbouring Si"}}}, "ground_state": {"method": "r²SCAN", "program": "dft", "energy_above_hull_meV_per_atom": 33, "magnetic_order": "none"}, "notes_on_the_results": {"notes": ["By Löwdin's projections, Si's p orbital along the axis of Vzz holds 0.94 electrons, and the two across it 1.15 each on average. These counts move charge from anions to cations, so they compare only between sites with like neighbours, and to about 0.03 electron. In our tests such counts followed large changes of a gradient, but not always those of about 10%.", "At Y1, Y2 and Sn, a coarser mesh of k-points may change the gradient by up to a quarter, or by 0.04 × 10²¹ V/m² where it is small."]}, "run_times": {"this_property": ["r²SCAN single point with electric field gradients, 2 runs (18 atoms): 11 s (200 k-points) and 21 s (448 k-points) on 16 vCPUs (AMD EPYC).", "r²SCAN single point (18 atoms, 200 k-points): 23 s on 16 vCPUs (AMD EPYC).", "Together these used 15 vCPU-minutes."]}}